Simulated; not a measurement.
{"formula": "La5In2Si", "space_group": "Pbam", "property": "relaxed structure and formation energy", "method": {"name": "r²SCAN", "program": "dft", "known_error": "On alloys and other crystals with few anions or none in our tests, it missed measured formation enthalpies by 0.05 eV per atom and volumes by 1.5% on average. Its competing phases and elements may have used any of our builds. Put on one zero, their energies agreed within 0.13 meV per atom in nine of ten, but about one magnetic run in fifty ended in another state."}, "notes": ["The hull is built from a list of measured and predicted phases of these elements, in the same method. Most of those were relaxed by a learned potential and then loosely by DFT, which in a few left the potential's cell as it was.", "The states at the Fermi level are averaged over about 0.1 eV.", "A label such as La1 counts that element's sites, in the structure's order.", "The formation energy is relative to double hcp La, tetragonal In and diamond Si.", "Our list of phases has no other structure of this formula, so none was compared."], "structure": {"cell": {"a": 6.98, "b": 13.475, "c": 5.364}, "sites": [["La", "2a", 0, 0, 0], ["La", "4g", 0.1422, 0.2846, 0], ["La", "4h", 0.1459, 0.5851, 0.5], ["In", "4h", 0.1028, 0.8444, 0.5], ["Si", "2c", 0, 0.5, 0]], "relaxed_in": "r²SCAN", "before_relaxation": {"source": "a calculated one from the Alexandria database", "space_group": "Pbam", "cell": {"a": 6.921, "b": 13.416, "c": 5.378}, "sites": [["La", "2a", 0, 0, 0], ["La", "4g", 0.1374, 0.2842, 0], ["La", "4h", 0.1489, 0.5855, 0.5], ["In", "4h", 0.1084, 0.8449, 0.5], ["Si", "2c", 0, 0.5, 0]]}}, "values": {"formation_energy_eV_per_atom": -0.562, "energy_above_hull_meV_per_atom": 31, "cohesive_energy_eV_per_atom": 4.2, "band_gap_eV": 0.0, "states_at_fermi_level_per_eV_per_atom": 0.79, "unenhanced_sommerfeld_coefficient_mJ_per_K2_per_mol_of_atoms": 1.85, "density_g_per_cm3": 6.27, "volume_Å3_per_atom": 31.53, "magnetic_order": "none", "dimensions_of_bonding": 3, "is_polar": false, "nearest_neighbours_Å": {"La–La": 3.07, "La–Si": 3.07, "La–In": 3.32}, "neighbours": {"La1": "4 In at 3.48 Å, 2 Si at 3.49 Å and 8 La (4 at 3.82, 2 at 3.83 and 2 at 3.96 Å)", "La2": "1 Si at 3.07 Å, 4 In (2 at 3.32 and 2 at 3.63 Å) and 8 La at 3.61 to 4.08 Å", "La3": "5 La (1 at 3.07, 2 at 3.78 and 2 at 3.82 Å), 2 Si at 3.09 Å and 4 In at 3.33 to 3.91 Å", "In": "10 La at 3.32 to 3.91 Å", "Si": "8 La (2 at 3.07, 4 at 3.09 and 2 at 3.49 Å) [cube]"}, "lowest_mixture_of_other_formulas": [{"formula": "La5In3", "space_group": "I4/mcm", "share_of_atoms": 0.5, "formation_energy_eV_per_atom": -0.547, "structure_is_by_analogy": true}, {"formula": "La5InSi2", "space_group": "I4/mcm", "share_of_atoms": 0.5, "formation_energy_eV_per_atom": -0.64, "structure_is_from": "Alexandria"}], "energy_above_that_mixture_meV_per_atom": 31}, "notes_on_the_results": {"notes": ["DFT reaches this structure both by itself and after a learned potential has taken the relaxation's first steps. No distortion of lower symmetry was looked for, except any that an order of spins or orbitals brings, so the crystal may be unstable against one.", "No lower state came from starting with parallel or opposed spins."]}, "run_times": {"relaxation_and_ground_state": ["The learned potential PET-MAD, first guess at the structure, which DFT may not use (16 atoms): 12 s on 4 vCPUs (AMD EPYC).", "r²SCAN single point, 4 runs (16 atoms): from 18 s (60 k-points, light settings) to 73 s (24 k-points, spin-polarised) on 4 vCPUs (AMD EPYC), summing to 3.0 min.", "r²SCAN single point, 9 runs: from 15 s (16 atoms, 60 k-points, spin-polarised, light settings) to 28 s (32 atoms, 32 k-points, spin-polarised, light settings) on 16 vCPUs (AMD EPYC), summing to 3.0 min.", "r²SCAN relaxation, 2 runs (16 atoms): 10 s (36 k-points, 3 steps) and 22 s (80 k-points, 7 steps) on 16 vCPUs (AMD EPYC).", "r²SCAN single point with band energies (16 atoms, 80 k-points, bands at 114 k-points): 31 s on 16 vCPUs (AMD EPYC).", "Together these used 77 vCPU-minutes."]}}